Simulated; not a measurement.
{"material": "amorphous SiO₂/largely crystalline HfO₂ with an oxide layer of 75% B and 25% Ti", "family": "dipole layers between amorphous silica and largely crystalline hafnia", "design": {"dopant": "B", "codopant": "Ti", "share": 25}, "added_cations_1e14_per_cm2": {"B": 5.44, "Ti": 1.81}, "method": "Learned potentials made this structure. NEP89 quenched the two films, and PET-MAD relaxed them, and then, with every mass set to 25 u, melted the middle of the stack at 5000 K, held it at 3200 K for 4.5 ps, cooled it to 1400 K in 9 ps and then to 100 K, and relaxed it. r²SCAN at 500 eV (PAW, Γ point, dipole correction) then relaxed it for up to 12 steps, towards 0.12 eV/Å. Atoms tagged 0 stayed where the potentials put them, and those tagged 2 moved as one body. The undoped stacks' and crystalline oxides' values were calculated beforehand in the DFT code, with the same PAW files. A threshold shift is the vacuum step of a blank, which is the same stack with a layer of HfO₂, less this stack's.", "check_against_measurements": "This method missed its check: for six elements, differences between mean shifts were 0.32 V off, where 0.25 was allowed and predicting no change gives 0.44. That supports a large change's direction, and not its size. The other quantities are unchecked. No measured shift was compared for B. Measured with Ti alone, in other stacks: about +0.25 V for 1 nm of its oxide (Maeng et al., Applied Physics Letters 96, 082905, 2010).", "limits": "There is no silicon channel, gate metal or fixed charge, and the layer was put at the interface by hand. The potentials have no explicit long-range electrostatics. PET-MAD's energies favour large dipoles more than r²SCAN's do, so it probably exaggerates differences between layers. The slab's free faces can set its gap. The melt's height is fixed by an assumed volume for each oxide, which the added thickness mostly repeats.", "note": "This is one small glass. Its step scatters from glass to glass by 0.6 to 1.2 V, depending on the layer, so only the mean of many is a prediction. A state's shares are as the DFT code divides it among the atoms, and another division would give other shares.", "zero_of_the_shifts": "The blank only adds HfO₂ to HfO₂, which should shift nothing, yet its vacuum step lies 0.26 ± 0.05 V from that of the stack with no layer, for an unknown cause. So the zero of these shifts is unsure by about that much, and those from the blank were mostly more negative than the measured ones. This layer's mean shift is negative from the blank and positive from the stack with no layer, so the calculation doesn't show which way it moves a threshold.", "threshold_shift_of_all_cells_V": {"mean": -0.088, "standard_error": 0.072, "cells": 128, "mean_from_the_stack_with_no_layer": 0.177}, "r2SCAN": {"vacuum_step_hafnia_less_silica_eV": -2.275, "slab_gap_eV": 3.147, "highest_filled_state_shares": {"O": 0.94, "Si": 0.03, "Hf": 0.0, "B": 0.02, "Ti": 0.01}, "lowest_empty_state_shares": {"O": 0.18, "Si": 0.02, "Hf": 0.02, "B": 0.0, "Ti": 0.77}, "threshold_shift_V": 0.652, "largest_force_left_eV_per_angstrom": 0.073, "dopants": {"B": {"effective_coordination_number": 2.97, "oxygen_bond_angstrom": 1.372, "share_of_its_oxygens_on_Si": 0.47, "share_of_its_oxygens_on_Hf": 0.2}, "Ti": {"effective_coordination_number": 4.33, "oxygen_bond_angstrom": 1.877, "share_of_its_oxygens_on_Si": 0.56, "share_of_its_oxygens_on_Hf": 0.22}}, "Si_O_Si_bridges": 41, "oxygens_on_one_Si": 14, "O_O_bonds": 0}, "structure_from_the_learned_potentials": {"cell_angstrom": [10.5, 10.5, 29.0], "elements": "O Si O Si O O O Si Si Si Si O O O O O O O Si O O O O O O O O Si Si O O O Si Si Si Si O O O O O Si O Si Si O O Si O O O Si Si Si O O Si O O O O O O O O O O Si Si O O Si O O O O Hf O Hf O Hf O O O O O O O Hf O O O O Hf O Hf Hf Hf Hf Hf O O O O O O O O Hf Hf O O O O O O O O Hf Hf O O Hf O Hf O O Hf O Hf O Hf O O Hf O Hf O Hf Hf O Hf O O O O B O O O O O B O B Ti O B O O B Ti O O B", "tags": "111000110111011110001100110111010010110011110001111000000001000001000001122112111111121221121221221122221211112111222112122222222112112122121122111111111111111111111", "positions_angstrom": [[8.218, 6.162, 12.872], [3.044, 2.009, 12.484], [7.082, 2.147, 10.549], [8.991, 2.382, 6.592], [5.299, 9.043, 7.491], [9.316, 6.219, 5.506], [7.337, 4.491, 16.151], [8.285, 1.395, 11.399], [4.609, 7.704, 8.074], [2.256, 5.113, 12.686], [5.032, 0.117, 15.875], [1.83, 9.916, 10.184], [9.418, 9.768, 7.853], [8.974, 0.854, 10.015], [7.458, 5.249, 10.306], [3.342, 6.066, 11.926], [4.374, 5.084, 9.79], [3.86, 3.095, 8.379], [1.38, 1.75, 6.951], [6.755, 5.609, 5.498], [2.623, 3.551, 12.636], [4.464, 7.627, 9.708], [10.026, 8.776, 5.505], [5.055, 3.831, 6.24], [6.657, 4.364, 12.976], [7.82, 0.17, 12.358], [8.08, 2.36, 7.946], [4.442, 6.373, 10.773], [0.812, 5.723, 10.453], [1.488, 7.227, 10.413], [10.437, 7.407, 7.704], [4.561, 1.897, 13.183], [5.292, 5.45, 6.172], [2.692, 6.386, 6.523], [2.575, 0.73, 9.65], [8.342, 5.941, 9.132], [5.791, 6.523, 11.647], [9.873, 5.678, 9.74], [0.071, 2.704, 6.864], [8.96, 0.892, 5.887], [1.823, 4.555, 9.866], [6.87, 8.424, 14.785], [0.784, 5.342, 12.037], [1.012, 8.733, 10.937], [9.948, 10.167, 6.355], [8.339, 5.241, 7.691], [8.464, 3.611, 5.673], [7.667, 1.422, 9.174], [9.16, 2.389, 12.318], [0.999, 9.042, 12.522], [5.757, 1.51, 15.279], [4.161, 2.634, 6.857], [5.199, 0.071, 8.006], [8.218, 5.172, 6.072], [0.951, 0.298, 6.353], [2.693, 2.35, 6.185], [10.4, 7.28, 6.073], [2.547, 5.174, 7.616], [3.906, 0.121, 8.984], [10.064, 8.759, 10.189], [8.208, 7.57, 8.972], [5.4, 6.366, 7.539], [3.919, 6.022, 5.489], [6.625, 0.3, 8.714], [1.715, 1.569, 8.514], [3.019, 1.68, 10.892], [4.995, 1.237, 6.88], [9.597, 8.398, 8.703], [3.162, 4.442, 8.944], [3.12, 7.67, 7.417], [1.366, 6.71, 5.671], [7.066, 5.572, 11.861], [5.434, 7.735, 17.879], [1.768, 9.723, 23.507], [1.769, 6.225, 23.511], [10.468, 2.644, 19.876], [4.364, 4.419, 19.409], [1.766, 2.722, 23.507], [6.576, 9.616, 18.188], [0.106, 6.356, 19.867], [4.121, 1.183, 19.24], [2.989, 5.928, 19.194], [2.35, 0.668, 18.446], [8.259, 6.034, 18.837], [5.113, 9.721, 19.776], [4.173, 4.475, 21.498], [3.235, 8.369, 13.591], [9.422, 4.48, 21.496], [2.918, 7.973, 23.083], [7.923, 8.201, 17.718], [7.282, 6.951, 15.381], [9.426, 7.972, 21.498], [0.03, 7.915, 17.73], [2.915, 0.973, 23.08], [6.693, 0.975, 21.694], [1.4, 6.423, 18.064], [0.332, 9.723, 21.978], [5.583, 6.224, 21.982], [4.125, 7.748, 19.388], [9.24, 8.047, 19.314], [9.419, 0.979, 21.495], [1.448, 4.475, 21.693], [9.459, 9.727, 23.446], [9.457, 2.727, 23.447], [4.54, 2.744, 17.471], [9.46, 6.224, 23.453], [2.345, 3.01, 16.625], [5.846, 4.751, 18.062], [1.096, 9.717, 17.64], [9.488, 4.545, 19.411], [6.697, 4.476, 21.692], [2.866, 2.924, 19.489], [8.19, 3.134, 18.767], [4.156, 3.223, 15.135], [4.169, 0.974, 21.497], [7.02, 6.224, 23.51], [4.21, 9.726, 23.455], [2.457, 8.354, 18.441], [6.702, 3.008, 17.386], [8.164, 0.975, 23.079], [10.494, 9.73, 19.668], [4.21, 6.222, 23.451], [8.169, 7.974, 23.082], [1.452, 7.974, 21.691], [2.915, 4.472, 23.081], [7.016, 2.726, 23.509], [6.7, 7.973, 21.693], [5.579, 2.726, 21.981], [7.018, 9.723, 23.508], [9.034, 1.018, 19.277], [8.104, 9.307, 14.246], [5.58, 9.723, 21.982], [7.394, 0.998, 17.892], [7.972, 9.754, 19.686], [0.33, 2.725, 21.978], [5.34, 6.204, 19.992], [8.167, 4.475, 23.081], [1.444, 0.974, 21.691], [1.314, 2.511, 18.243], [0.332, 6.226, 21.982], [5.47, 2.647, 19.839], [6.912, 6.379, 17.353], [4.175, 7.98, 21.5], [4.206, 2.724, 23.45], [4.88, 0.232, 17.511], [2.172, 5.559, 14.229], [8.997, 2.349, 13.681], [2.4, 6.237, 16.423], [2.109, 0.955, 13.27], [8.985, 3.537, 14.347], [5.594, 8.269, 13.819], [4.188, 6.681, 14.926], [3.659, 2.993, 16.405], [8.762, 1.134, 14.319], [4.824, 2.228, 14.46], [2.074, 9.746, 14.004], [0.485, 4.497, 18.054], [4.331, 7.772, 14.087], [10.378, 1.029, 17.768], [1.225, 9.652, 15.674], [8.24, 0.031, 13.648], [7.817, 4.944, 14.258], [6.252, 9.476, 15.96], [3.702, 10.351, 15.125], [2.915, 6.163, 15.177]]}, "structure_after_r2SCAN": {"cell_angstrom": [10.5, 10.5, 29.0], "elements": "O Si O Si O O O Si Si Si Si O O O O O O O Si O O O O O O O O Si Si O O O Si Si Si Si O O O O O Si O Si Si O O Si O O O Si Si Si O O Si O O O O O O O O O O Si Si O O Si O O O O Hf O Hf O Hf O O O O O O O Hf O O O O Hf O Hf Hf Hf Hf Hf O O O O O O O O Hf Hf O O O O O O O O Hf Hf O O Hf O Hf O O Hf O Hf O Hf O O Hf O Hf O Hf Hf O Hf O O O O B O O O O O B O B Ti O B O O B Ti O O B", "tags": "111000110111011110001100110111010010110011110001111000000001000001000001122112111111121221121221221122221211112111222112122222222112112122121122111111111111111111111", "positions_angstrom": [[8.234, 6.226, 12.783], [3.0, 2.115, 12.385], [7.061, 2.22, 10.511], [8.991, 2.382, 6.592], [5.299, 9.043, 7.491], [9.316, 6.219, 5.506], [7.303, 4.613, 16.0], [8.268, 1.52, 11.383], [4.609, 7.704, 8.074], [2.228, 5.204, 12.644], [5.0, 0.29, 15.669], [1.828, 9.959, 10.205], [9.418, 9.768, 7.853], [8.953, 0.893, 10.038], [7.438, 5.238, 10.275], [3.313, 6.13, 11.87], [4.379, 5.087, 9.782], [3.86, 3.095, 8.379], [1.38, 1.75, 6.951], [6.755, 5.609, 5.498], [2.544, 3.636, 12.582], [4.486, 7.642, 9.705], [10.026, 8.776, 5.505], [5.055, 3.831, 6.24], [6.763, 4.355, 12.942], [7.772, 0.36, 12.404], [8.08, 2.36, 7.946], [4.444, 6.383, 10.749], [0.81, 5.763, 10.42], [1.48, 7.269, 10.349], [10.437, 7.407, 7.704], [4.527, 2.033, 13.051], [5.292, 5.45, 6.172], [2.692, 6.386, 6.523], [2.581, 0.749, 9.633], [8.342, 5.941, 9.132], [5.771, 6.486, 11.662], [9.864, 5.683, 9.739], [0.071, 2.704, 6.864], [8.96, 0.892, 5.887], [1.822, 4.581, 9.868], [6.898, 8.593, 14.629], [0.753, 5.443, 12.017], [1.0, 8.758, 10.899], [9.948, 10.167, 6.355], [8.339, 5.241, 7.691], [8.464, 3.611, 5.673], [7.653, 1.433, 9.17], [9.184, 2.524, 12.254], [0.948, 9.063, 12.486], [5.726, 1.721, 15.145], [4.161, 2.634, 6.857], [5.199, 0.071, 8.006], [8.218, 5.172, 6.072], [0.951, 0.298, 6.353], [2.693, 2.35, 6.185], [10.4, 7.28, 6.073], [2.547, 5.174, 7.616], [3.906, 0.121, 8.984], [10.045, 8.788, 10.186], [8.208, 7.57, 8.972], [5.4, 6.366, 7.539], [3.919, 6.022, 5.489], [6.625, 0.3, 8.714], [1.715, 1.569, 8.514], [3.025, 1.77, 10.811], [4.995, 1.237, 6.88], [9.597, 8.398, 8.703], [3.162, 4.442, 8.944], [3.12, 7.67, 7.417], [1.366, 6.71, 5.671], [7.078, 5.58, 11.82], [5.295, 7.927, 17.64], [1.607, 9.891, 23.241], [1.608, 6.393, 23.245], [10.343, 2.816, 19.602], [4.185, 4.601, 19.146], [1.605, 2.891, 23.242], [6.461, 9.782, 17.992], [-0.035, 6.518, 19.61], [3.97, 1.356, 18.975], [2.815, 6.115, 19.021], [2.224, 0.855, 18.151], [8.114, 6.18, 18.604], [4.967, 9.885, 19.543], [4.012, 4.644, 21.232], [3.311, 8.563, 13.321], [9.261, 4.649, 21.231], [2.758, 8.142, 22.817], [7.784, 8.351, 17.524], [7.248, 7.114, 15.232], [9.265, 8.141, 21.232], [-0.1, 8.07, 17.47], [2.754, 1.142, 22.814], [6.532, 1.144, 21.428], [1.284, 6.599, 17.817], [0.172, 9.891, 21.712], [5.422, 6.393, 21.716], [3.98, 7.923, 19.132], [9.118, 8.204, 19.061], [9.258, 1.148, 21.229], [1.287, 4.644, 21.427], [9.298, 9.895, 23.18], [9.296, 2.896, 23.182], [4.378, 2.864, 17.249], [9.3, 6.393, 23.187], [2.221, 3.202, 16.332], [5.636, 4.916, 17.758], [0.966, 9.885, 17.407], [9.357, 4.707, 19.141], [6.536, 4.645, 21.426], [2.699, 3.102, 19.214], [8.037, 3.292, 18.568], [4.134, 3.442, 14.945], [4.008, 1.143, 21.232], [6.859, 6.393, 23.245], [4.049, 9.894, 23.189], [2.301, 8.535, 18.243], [6.547, 3.149, 17.187], [8.003, 1.144, 22.813], [10.37, 9.893, 19.425], [4.049, 6.391, 23.185], [8.008, 8.142, 22.816], [1.292, 8.143, 21.426], [2.754, 4.641, 22.816], [6.856, 2.895, 23.243], [6.539, 8.142, 21.428], [5.418, 2.894, 21.715], [6.858, 9.892, 23.242], [8.906, 1.196, 19.019], [8.197, 9.449, 14.217], [5.42, 9.892, 21.716], [7.28, 1.16, 17.664], [7.858, 9.927, 19.467], [0.169, 2.894, 21.712], [5.208, 6.367, 19.718], [8.006, 4.644, 22.815], [1.283, 1.142, 21.425], [1.176, 2.69, 17.943], [0.171, 6.394, 21.716], [5.321, 2.835, 19.568], [6.753, 6.542, 17.145], [4.014, 8.149, 21.234], [4.045, 2.893, 23.184], [4.791, 0.396, 17.294], [2.203, 5.697, 14.171], [9.129, 2.473, 13.623], [2.494, 6.438, 16.312], [2.04, 1.062, 13.135], [9.149, 3.659, 14.3], [5.664, 8.455, 13.608], [4.22, 6.918, 14.753], [3.543, 3.172, 16.168], [8.945, 1.253, 14.271], [4.802, 2.426, 14.302], [2.062, 9.845, 13.829], [0.35, 4.682, 17.772], [4.385, 7.978, 13.867], [10.248, 1.19, 17.507], [1.204, 9.74, 15.475], [8.33, 0.183, 13.635], [7.92, 5.011, 14.18], [6.217, 9.659, 15.761], [3.684, 10.515, 14.915], [2.977, 6.363, 15.049]]}, "run_times": ["melt and quench of 2 cells with the learned potential PET-MAD, 64 runs (165 atoms): 2,406 to 5,073 s each on 4 vCPUs (AMD EPYC, Intel Xeon).", "r²SCAN relaxation, 128 runs (165 atoms): 118 to 1,093 s each on 16 vCPUs (AMD EPYC, Intel Xeon).", "HSE06 single point, 4 runs (165 atoms): 463 to 652 s each on 16 vCPUs (AMD EPYC, Intel Xeon)."]}